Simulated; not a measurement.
{"formula": "MnPd6Pt2", "space_group": "C2/m", "property": "orbital make-up of the electronic states", "method": {"name": "r²SCAN, with Löwdin's projections of the states", "program": "our DFT code", "known_error": "In our tests on 61 crystals, our DFT code and VASP agreed within 0.05 eV on a centre and 1 point on a share nine times in ten, but another choice of orbitals often changes a share by 10 to 60% of itself, and typically moves a centre by 0.1 eV, or by 0.3 for an early metal's d and 0.7 for a metal's p."}, "notes": ["Our DFT code projects the states on free atoms' orbitals, made orthogonal by Löwdin's method, and our own script averages over energy, so counts and shares are approximate.", "A shell's centre is the mean energy of the middle 80% of its filled states, over all its element's atoms, and its marks are the means around their 10% and 90% points. Its count includes its share of the bonds, so a formally empty shell has one too.", "Energies are from the Fermi level, and states are counted down to −12 eV. A shell may have gaps between its marks, so its centre is a mean and needn't be a level. Weight in a distant band can pull a mark far out, and the centre too.", "Densities of states are of both spins, and are converged to about 5%, except beside narrow peaks and in dips. Those at the Fermi level are averaged over about 0.1 eV, so beside a steep edge they take in its tail.", "The rest of the states lies in shells that aren't named, such as most elements' outer s, or in no orbital, as between the atoms. Most metals' empty p shells aren't projected on, so their neighbours' counts and shares take in part of that weight.", "These states are calculated without spin–orbit coupling, which would split Pt 5d.", "The remaining notes are on the crystal's structure and ground state.", "r²SCAN can give a metal moments that are too large, or that the real one lacks, and can choose the wrong order."], "caution": "The crystal's structure or ground state is in some doubt; see the notes after the results.", "structure": {"cell": {"a": 8.73, "b": 3.924, "c": 8.251, "beta": 72.06}, "sites": [["Mn", "2a", 0, 0, 0], ["Pd", "4i", -0.002, 0, 0.6712], ["Pd", "4i", 0.3334, 0, 0.5553], ["Pd", "4i", 0.3317, 0, 0.8897], ["Pt", "4i", 0.3374, 0, 0.2191]], "relaxed_in": "r²SCAN", "starting_structure": "a calculated one from the Alexandria database"}, "values": {"filled_shells": {"Mn 3d": {"electrons_per_atom": 5.4, "centre_eV": -2.89, "lower_mark_eV": -4.9, "upper_mark_eV": -1.0}, "Pd 4d": {"electrons_per_atom": 9.3, "centre_eV": -2.67, "lower_mark_eV": -4.9, "upper_mark_eV": -0.6}, "Pt 5d": {"electrons_per_atom": 9.0, "centre_eV": -2.94, "lower_mark_eV": -5.0, "upper_mark_eV": -0.5}}, "states_at_the_fermi_level_per_eV_per_atom": 1.39, "mean_states_per_eV_per_atom_in_ranges_from_the_fermi_level": {"−1.5 to 0 eV": 1.59, "−0.3 to 0 eV": 1.68, "0 to 0.3 eV": 0.96, "0 to 1.5 eV": 0.44}, "shares_at_the_fermi_level_percent": {"Pd 4d": 66, "Pt 5d": 26, "Mn 3d": 2, "the rest": 6}, "states_at_the_fermi_level_per_eV_per_atom_of_its_element": {"Mn 3d": 0.27, "Pd 4d": 1.38, "Pt 5d": 1.61}}, "ground_state": {"method": "r²SCAN", "program": "our DFT code", "energy_above_hull_meV_per_atom": 25, "magnetic_order": "antiferromagnetic", "kind_of_order_is_decided_in_this_method": false}, "notes_on_the_results": {"notes": ["Within 1.5 eV of the Fermi level the density of states, per eV and atom and averaged over about 0.1 eV, is highest (1.84) at the lower end of that range. Within 1.5 eV of the Fermi level it is lowest (0.28) at +0.75 eV.", "The remaining notes are on the crystal's structure and ground state.", "The crystal's relaxation moved far from the starting structure.", "The magnetic order is undecided, since the lowest states are too close to rank with confidence."]}, "run_times": {"this_property": ["Our DFT code, r²SCAN single point with density of states (18 atoms, 225 k-points, 1,224-point k-mesh for the density of states, spin-polarised): 4.7 min on 16 vCPUs (Intel Xeon)."]}}